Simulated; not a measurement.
{"formula": "Sr3CoInO6", "space_group": "R-3c", "property": "electronic permittivity and Born charges", "method": {"name": "HSE06 perturbation theory, with the ions held, on the structure from r²SCAN+U (U = 2.3 eV on Co)", "program": "dft", "known_error": "In our tests of HSE06 on 19 crystals without moments, the electronic permittivity was typically 2% from the measured one, and at worst 35% too low."}, "notes": ["The indices and the reflectance, at normal incidence, hold well below the gap and above the vibrations, and the polarisability is by Clausius and Mossotti's relation. A single permittivity is a mean over directions, and the single index and the reflectance follow from the mean electronic permittivity. The principal indices are listed lowest first, and the birefringence is their spread.", "Tensors have x along a and y in the plane of a and b, and a Born tensor is that of the atom at its site's listed position, with a row for each direction of the field.", "The structure's stability wasn't tested in HSE06.", "The remaining notes are on the crystal's structure and ground state.", "In a compound of low-spin Fe, Co or Ni without moments, the gap in r²SCAN+U can be too wide as well as too narrow."], "values": {"electronic_permittivity": 4.05, "refractive_index": 2.01, "principal_refractive_indices": [1.958, 1.958, 2.12], "birefringence": 0.162, "reflectance_below_the_gap": 0.113, "electronic_polarisability_Å3_per_formula_unit": 17.7, "electronic_permittivity_tensor": [[3.83, 0, 0], [0, 3.83, 0], [0, 0, 4.5]], "born_charges_e": [{"site": "Sr", "mean": 2.58, "tensor": [[2.59, 0, 0], [0, 2.86, 0.35], [0, 0.26, 2.3]]}, {"site": "Co", "mean": 2.03, "tensor": [[1.71, -0.01, 0], [0.01, 1.71, 0], [0, 0, 2.67]]}, {"site": "In", "mean": 3.0, "tensor": [[2.25, 0, 0], [0, 2.25, 0], [0, 0, 4.51]]}, {"site": "O", "mean": -2.13, "tensor": [[-1.77, 0.37, -0.12], [0.31, -2.28, 0.23], [-0.17, 0.33, -2.34]]}]}, "structure": {"cell": {"a": 9.592, "c": 11.058}, "sites": [["Sr", "18e", 0.3684, 0, 0.25], ["Co", "6b", 0, 0, 0], ["In", "6a", 0, 0, 0.25], ["O", "36f", 0.0208, 0.171, 0.3911]], "relaxed_in": "r²SCAN+U (U = 2.3 eV on Co)", "starting_structure": "a guess, made by putting other elements into another crystal's structure, and relaxing or resizing it with learned potentials"}, "ground_state": {"method": "r²SCAN+U", "program": "dft", "energy_above_hull_meV_per_atom": 0, "magnetic_order": "none"}, "run_times": {"this_property": ["HSE06 single point (22 atoms, 3×3×3 k-mesh): 26 s on 16 vCPUs (Intel Xeon).", "HSE06 DFPT permittivity and Born charges with their ground state (22 atoms, 3×3×3 k-mesh, further k-points of its own for the field's response): 68 s on 32 vCPUs (Intel Xeon).", "Together these used 43 vCPU-minutes."]}}